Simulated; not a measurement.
{"formula": "Ni2CoS4", "space_group": "Fd-3m", "property": "electron–phonon coupling and superconductivity", "method": {"name": "An attempt at harmonic phonons and their coupling to the electrons by linear response in r²SCAN, without spin–orbit coupling, and then at the isotropic Eliashberg equations, with an assumed μ* of 0.13, the conventional value (arXiv:cond-mat/9604124), which we take at the phonons' root mean square energy", "program": "dft", "known_error": "In our tests on 39 superconductors it gave 0.3 to 5.5 times the measured transition temperature, and typically 1.3 times, on 20 its λ was typically 1.5 times the value inferred from experiment, and a few metals that hardly superconduct, or don't, got transitions of up to 12 K."}, "notes": ["The remaining notes are on the crystal's structure and ground state.", "A real form can lie above another if it is made at high pressure or temperature. DFT can also misrank two forms, as r²SCAN puts rutile above anatase, and hcp Co above bcc.", "Without a U, r²SCAN can turn an insulating sulfide or selenide with moments into a metal, as r²SCAN did GaV₄S₈ in our tests, though most such metals had no gap in HSE06 either.", "r²SCAN can give a metal moments that are too large, or that the real one lacks, and can choose the wrong order."], "caution": "Some of these results are doubtful; see the notes after them.", "values": {"electron_phonon_coupling_lambda": null, "superconducting_temperature_K": null}, "structure": {"origin_choice": 2, "cell": {"a": 9.505}, "sites": [["Ni", "16c", 0, 0, 0], ["Co", "8b", 0.375, 0.375, 0.375], ["S", "32e", 0.242, 0.242, 0.242]], "relaxed_in": "r²SCAN", "starting_structure": "a calculated one from the Materials Project"}, "ground_state": {"method": "r²SCAN", "program": "dft", "energy_above_hull_meV_per_atom": 38, "magnetic_order": "ferrimagnetic"}, "notes_on_the_results": {"notes": ["No value is given. The ground state has moments, which a run in PBEsol didn't keep, and this calculation is of the crystal without them.", "The run's numbers follow all the same. They may be far off.", "The DFT code relaxed the crystal again in r²SCAN, where its volume is 5.5% smaller. Linear response gave its harmonic phonons and their coupling to the electrons, on a mesh that stands for a supercell 13 Å wide. The electrons' smearing of 0.4 eV, with which the phonons were calculated, can hide a weak charge-density wave. For the sums over the Fermi surface, the phonons and their coupling were interpolated onto a much denser mesh.", "Coupling: λ = 0.26, with 0.45 states per eV per atom at r²SCAN's Fermi level. The phonons that couple have a logarithmic mean of 25.4 meV and a root mean square of 31.6 meV, so λ⟨ω²⟩ = 257 meV². That product goes inversely as the mass of the atoms that move, so it weighs light atoms most, and compares the strength of scattering only between crystals of like masses. The highest phonon is 53.7 meV.", "Phonons under 28.9 meV give half of λ. By wavevector, the 43% of the zone that couples most strongly gives half. The three lowest of the 42 branches give 21%. By the atoms that move, Ni gives 0.08, Co gives 0.04 and S gives 0.14.", "Transition: the isotropic Eliashberg equations give none down to 0.1 K with an assumed repulsion of μ* = 0.13, or even 0.10.", "The coupling makes the electrons 1 + λ = 1.26 times as heavy, and with that their heat capacity over the temperature is γ = 9.35 mJ/(mol K²) per formula unit. The bands alone give a plasma energy of E = 3.3 eV and a Fermi speed of v = 0.37 × 10⁶ m/s, in the mean over directions. With no isotropic transition, no gap, penetration depth or coherence length is given.", "With an eighth of the points on the mesh for the Fermi surface, λ comes out within 1%. The full mesh's density of states is within 3% of the converged one. The phonons' own mesh wasn't refined.", "The remaining notes are on the crystal's structure and ground state.", "The crystal lies 38 meV per atom above another structure of this formula, one from the Materials Project in space group Imma."]}, "run_times": {"this_property": ["r²SCAN single point, 2 runs (14 atoms): 6 s (4×4×4 k-mesh) and 10 s (432 k-points) on 4 vCPUs (AMD EPYC).", "r²SCAN relaxation (14 atoms, 6×6×6 k-mesh, 5 steps): 8 s on 16 vCPUs (AMD EPYC).", "r²SCAN DFPT electron–phonon coupling with its ground state, Boltzmann resistivity and Eliashberg equations (14 atoms, 6×6×6 k-mesh, 2×2×2 q-mesh, 14×14×14 fine k- and q-mesh): 10 min on 60 vCPUs (Intel Xeon).", "Together these used 10 vCPU-hours."]}}